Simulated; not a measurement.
{"formula": "Li2TlRhF6", "space_group": "C2/c", "property": "band gap", "method": {"name": "HSE06, without phonons or spin–orbit coupling, but for the values that name the coupling", "program": "dft", "known_error": "In our tests on 13 compounds of Ru, Rh or Os without moments, to which it gave under 2.3 eV, HSE06's gap was always wider than the measured one, by 0.35 eV on average."}, "notes": ["If this gap lies between the filled and the empty d levels of Rh, excitations within that shell can absorb light far below it.", "HSE06's band edges were sought on its k-mesh, at points where the ground state's bands lie at or near their edges, and where its own levels pointed to a narrower gap. So a place that symmetry doesn't fix is usually taken from those bands, and is only rough.", "The change that spin–orbit coupling makes to the gap is from HSE06 made self-consistent with it.", "In our tests on five halides of Tl or Pb, HSE06's gap with the coupling was 0.4 to 1.0 eV narrower than the measured one.", "Coordinates of k are in the reciprocal axes of the conventional cell."], "values": {"band_gap_eV": 4.17, "gap_type": "indirect", "valence_top_at": "near k = (0.78, 0, 0.49)", "conduction_bottom_at": "Γ", "least_direct_gap_eV": 4.31, "least_direct_gap_at": "Γ", "band_gap_with_spin_orbit_eV": 4.13, "least_direct_gap_with_spin_orbit_eV": 4.24}, "structure": {"cell": {"a": 8.328, "b": 10.577, "c": 6.081, "beta": 89.92}, "sites": [["Li", "8f", 0.1501, 0.1009, 0.329], ["Tl", "4e", 0, 0.4061, 0.25], ["Rh", "4e", 0, 0.8091, 0.25], ["F", "8f", 0.0585, 0.1864, 0.0642], ["F", "8f", 0.1502, 0.3278, 0.6686], ["F", "8f", 0.1559, 0.0555, 0.6679]], "relaxed_in": "r²SCAN", "starting_structure": "a calculated one from the Alexandria database"}, "ground_state": {"method": "r²SCAN", "program": "dft", "energy_above_hull_meV_per_atom": 41, "band_gap_eV": 2.45, "band_gap_with_spin_orbit_eV": 2.39, "magnetic_order": "none"}, "run_times": {"this_property": ["HSE06 single point with band energies, 2 runs (20 atoms): 12 s (16 k-points, bands at 1 k-point) and 35 s (36 k-points, bands at 5 k-points) on 16 vCPUs (Intel Xeon).", "HSE06+SOC single point with band energies (20 atoms, 16 k-points, bands at 1 k-point): 94 s on 16 vCPUs (Intel Xeon).", "Together these used 38 vCPU-minutes."]}}